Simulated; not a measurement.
{"formula": "NbFeSn2", "space_group": "I4mm", "property": "magnetocrystalline anisotropy and orbital moments", "method": {"name": "r²SCAN with spin–orbit coupling, in the projected form, by second variation, summed by tetrahedra", "program": "dft", "known_error": "On 20 ferromagnetic metals in our tests, given their measured structures and orders, it had the measured easy direction for 16 and the anisotropy constant within a factor of two for 10, but another order can reverse its sign. r²SCAN has no unique form for spins that can tilt. On 60 random magnets with small cells, in the DFT code but with smearing, older PAW data and coarser k-meshes, the spin–orbit part in its multicollinear form, which we trust less, differed from the projected form's by a median of 21%, and had the other sign for 6. In the projected form, second variation came within 10% of self-consistent runs for 56 of the 58 of those that had both."}, "notes": ["In the calculated order, spins are opposed in half of the Fe–Fe pairs at 3.16 Å and in all at 4.46 Å. The real crystal's pattern can be another.", "The anisotropy is for 0 K, and includes the dipolar energy. We haven't tested the orbital moments against measurements.", "The remaining notes are on the crystal's structure and ground state.", "r²SCAN puts the magnetic metals Cr, Fe and Co too low in energy beside many of their compounds, so one that has been made can seem unstable, most of all where that element is among its competing phases.", "A non-collinear magnetic order, of which none was calculated, may be lower.", "r²SCAN can give a metal moments that are too large, or that the real one lacks, and can choose the wrong order."], "caution": "The crystal's structure or ground state is in some doubt; see the notes after the results.", "values": {"anisotropy_constant_MJ_per_m3": 0.26, "anisotropy_energy_meV_per_magnetic_atom": 0.13, "easy_axis": "[012]", "hard_axis": "a", "direction_is_clear_of_the_k_point_error": true, "orbital_moments_μB": {"spins along [012]": {"Fe": 0.065}, "spins along [0 1 −0.02]": {"Fe": 0.058}}}, "structure": {"cell": {"a": 3.156, "c": 15.864}, "sites": [["Nb", "2a", 0, 0, 0], ["Fe", "2a", 0, 0, 0.4074], ["Sn", "2a", 0, 0, 0.6248], ["Sn", "2a", 0, 0, 0.808]], "relaxed_in": "r²SCAN", "starting_structure": "a calculated one from the Alexandria database"}, "ground_state": {"method": "r²SCAN", "program": "dft", "energy_above_hull_meV_per_atom": 126, "magnetic_order": "antiferromagnetic"}, "notes_on_the_results": {"notes": ["Spin–orbit coupling is added to the collinear state by second variation. In r²SCAN the spin moments within atomic spheres are Fe ±2.26 μB.", "The easiest direction is [012]. Spins along [0 1 −0.02] cost 0.129 meV per magnetic atom more, and along a, the hardest, 0.426. The barrier between the first two is K = 0.262 MJ/m³, to within about 0.071 from the k-points and how they are summed. The order has less symmetry than the crystal, and this is for the domain whose spins are reversed by the shortest step along b and kept by that along a.", "In meV per magnetic atom, the energy along [0 1 −0.02] less that along [012] is made of +0.111 from spin–orbit coupling in second variation with smearing, −0.006 from removing the smearing and +0.025 from the dipolar fields between the atoms (without a sample's shape). Half the change in each element's spin–orbit energy is Nb +0.079, Fe +0.044, Sn −0.003. That splits what two elements cause together equally between them, and would add up to the first part if second order were exact.", "Orbital moments are means over a site's atoms, projected on orthogonalised (Löwdin) atomic orbitals, in second variation, and positive where parallel to the atom's spin.", "The dipolar part is summed over the spin density of the run without spin–orbit coupling. It leaves out each atom's field on itself, taking an atom to be all the points that lie nearest to it. With touching spheres as the atoms, it would be +0.024 meV per magnetic atom, in place of +0.025.", "In its projected form, r²SCAN sees the spin density only along the direction that is being tested, so a tilt of the spins away from that direction has no exchange field.", "The finest k-mesh has 2,160 points. The directions' energies are summed on it by tetrahedra, which have no smearing but converge more slowly with the k-mesh. The density, the spin and orbital moments and the elements' shares have a Gaussian smearing of 0.1 eV. The PAW data and the cutoff, of 561 eV, are the defaults of the DFT code.", "The remaining notes are on the crystal's structure and ground state.", "In its magnetic order, a distortion strains the crystal by up to 1.2%, which is averaged out in the structure that is given."]}, "run_times": {"this_property": ["r²SCAN single point (8 atoms, 270 k-points, spin-polarised): 22 s on 8 vCPUs (Intel Xeon).", "NumPy and SciPy, dipolar sum over the spin density: 2 s on 8 vCPUs (Intel Xeon).", "r²SCAN single point with force-theorem magnetic anisotropy, continued from the converged state (8 atoms, 270 k-points, 2,160-point k-mesh for the non-self-consistent bands, spin-polarised): 4.9 min on 8 vCPUs (Intel Xeon).", "Together these used 42 vCPU-minutes."]}}